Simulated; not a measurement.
{"formula": "SrMg5Sb4", "space_group": "P-3m1", "property": "band gap under pressure", "method": {"name": "r²SCAN+rVV10, from cells of slightly less and more volume with the shape and atoms relaxed, at 0 K", "program": "dft", "known_error": "In our tests of r²SCAN on nine mostly stiff crystals without moments, the gap's dE/d ln V was on average 1.0 eV from the measured one and its dE/dP 7 meV per GPa, though a soft crystal's error per GPa can be many times that."}, "notes": ["The slopes leave out spin–orbit coupling, which can change them.", "The remaining notes are on the crystal's structure and ground state.", "Without spin–orbit coupling, a narrow gap in r²SCAN+rVV10 of a compound of Sb, Te, Hg or Tl can be too wide as well as too narrow.", "With spin–orbit coupling a gap in r²SCAN+rVV10 is usually too narrow, so it needn't be nearer the real one than the gap without."], "caution": "Some of these results are doubtful; see the notes after them.", "structure": {"cell": {"a": 4.63, "c": 15.051}, "sites": [["Sr", "1a", 0, 0, 0], ["Mg", "1b", 0, 0, 0.5], ["Mg", "2d", "1/3", "2/3", 0.1972], ["Mg", "2d", "1/3", "2/3", 0.6722], ["Sb", "2d", "1/3", "2/3", 0.3914], ["Sb", "2d", "1/3", "2/3", 0.8648]], "relaxed_in": "r²SCAN+rVV10", "starting_structure": "a calculated one, made by putting other elements into a structure from the Materials Project or the Crystallography Open Database and relaxing it with the learned potential PET-OMat"}, "values": {"gap_slope_with_pressure_meV_per_GPa": -7.1, "gap_slope_with_log_volume_eV": 0.32, "least_direct_gap_slope_with_log_volume_eV": -1.28, "hydrostatic_bulk_modulus_GPa": 44.9}, "ground_state": {"method": "r²SCAN+rVV10", "program": "dft", "energy_above_hull_meV_per_atom": 8, "band_gap_eV": 0.79, "band_gap_with_spin_orbit_eV": 0.65, "magnetic_order": "none"}, "notes_on_the_results": {"notes": ["With 2% less and more volume (steps of 0.02 in ln V), and the shape and atoms relaxed, the pressure changes by +0.94 and −0.86 GPa, which is a bulk modulus of 44.9 GPa. Each 1% of volume changes a by 0.31% and c by 0.37%.", "The r²SCAN+rVV10 gap changes by −7 meV when squeezed and by +5 meV when stretched, so dE/d ln V is 0.32 eV and dE/dP is −7.1 meV per GPa.", "The least direct gap changes by +25 meV when squeezed and by −26 meV when stretched, so its dE/d ln V is −1.28 eV and its dE/dP is 28.5 meV per GPa.", "A slope of under 1 eV in the volume is within the method's error, so even its sign is unsure."]}, "run_times": {"this_property": ["r²SCAN+rVV10 relaxation in a fixed cell, 5 runs (10 atoms, 192 k-points): from 7 s to 11 s (both of those: 2 steps) on 16 vCPUs (AMD EPYC), summing to 48 s.", "r²SCAN+rVV10 single point with band energies, 3 runs (10 atoms, bands at 27 k-points): from 14 s to 17 s (both of those: 98 k-points) on 4 vCPUs (AMD EPYC), summing to 48 s.", "Together these used 16 vCPU-minutes."]}}